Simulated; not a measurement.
{"formula": "Cu2ZrTeSe2", "space_group": "C2/m", "property": "Bader charges", "method": {"name": "r²SCAN, with Bader's analysis of the density", "program": "our DFT code", "known_error": "In our tests on over 100 crystals, our DFT code's and VASP's mean charges of an element differed by 0.01 e in the median, and by about 0.3 e at most, in perchlorates, where our DFT code's match a calculation with all the electrons."}, "notes": ["Sites are numbered by element in the order of the structure's list, and are given only where an element's atoms differ by 0.05 e or more.", "A Bader charge is not an oxidation state: in a salt it's usually smaller, and in an alloy it also counts how the atoms share the space.", "Our own script averages the atoms' charges, and gives any maximum of the density on a bond between two like atoms of a non-metal or metalloid to those atoms.", "The values leave out spin–orbit coupling.", "The remaining notes are on the crystal's structure and ground state.", "r²SCAN puts Cu's and Ag's filled d levels too high, so such a compound's gap is typically 0.6 to 1.1 eV too narrow, and can close."], "values": {"mean_charges_e": {"Cu": 0.28, "Zr": 1.84, "Te": -0.66, "Se": -0.87}, "charges_of_unlike_sites_e": {"Cu1": 0.22, "Cu2": 0.34, "Se1": -1.0, "Se2": -0.74}, "mean_basin_volumes_Å3": {"Cu": 14.4, "Zr": 14.1, "Te": 36.5, "Se": 27.8}}, "structure": {"cell": {"a": 19.892, "b": 3.933, "c": 6.988, "beta": 99.03}, "sites": [["Cu", "4i", 0.0505, 0, 0.1472], ["Cu", "4i", 0.288, 0, 0.5615], ["Zr", "4i", 0.3478, 0, 0.9567], ["Te", "4i", 0.0783, 0, 0.7971], ["Se", "4i", 0.2466, 0, 0.2193], ["Se", "4i", 0.4094, 0, 0.6621]], "relaxed_in": "r²SCAN", "starting_structure": "a calculated one from the Open Quantum Materials Database"}, "ground_state": {"method": "r²SCAN", "program": "our DFT code", "energy_above_hull_meV_per_atom": 54, "magnetic_order": "none"}, "run_times": {"this_property": ["Our DFT code, r²SCAN single point with Bader charges (12 atoms, 150 k-points): 48 s on 4 vCPUs (AMD EPYC)."]}}